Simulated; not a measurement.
{"formula": "Y3AlSe2", "space_group": "Immm", "property": "orbital make-up of the electronic states", "method": {"name": "r²SCAN+rVV10, with Löwdin's projections of the states", "program": "our DFT code", "known_error": "In our tests on 61 crystals, our DFT code and VASP agreed within 0.05 eV on a centre and 1 point on a share nine times in ten, but another choice of orbitals often changes a share by 10 to 60% of itself, and typically moves a centre by 0.1 eV, or by 0.3 for an early metal's d and 0.7 for a metal's p."}, "notes": ["Our DFT code projects the states on free atoms' orbitals, made orthogonal by Löwdin's method, and our own script averages over energy, so counts and shares are approximate.", "A shell's centre is the mean energy of the middle 80% of its filled states, over all its element's atoms, and its marks are the means around their 10% and 90% points. Its count includes its share of the bonds, so a formally empty shell has one too.", "Energies are from the Fermi level, and states are counted down to −17 eV. A shell may have gaps between its marks, so its centre is a mean and needn't be a level. Weight in a distant band can pull a mark far out, and the centre too.", "Densities of states are of both spins, and are converged to about 5%, except beside narrow peaks and in dips. Those at the Fermi level are averaged over about 0.1 eV, so beside a steep edge they take in its tail.", "The rest of the states lies in shells that aren't named, such as most elements' outer s, or in no orbital, as between the atoms. Most metals' empty p shells aren't projected on, so their neighbours' counts and shares take in part of that weight.", "The d shell of Y is wide enough to take in part of the neighbours' states, so its weight in the filled states and at the Fermi level can be too high.", "These states are calculated without spin–orbit coupling, which would split Se 4p."], "structure": {"cell": {"a": 3.971, "b": 5.851, "c": 12.83}, "sites": [["Y", "2a", 0, 0, 0], ["Y", "4i", 0, 0, 0.3301], ["Al", "2d", 0.5, 0, 0.5], ["Se", "4j", 0.5, 0, 0.1673]], "relaxed_in": "r²SCAN+rVV10", "starting_structure": "a calculated one from the Alexandria database"}, "values": {"filled_shells": {"Y 4d": {"electrons_per_atom": 2.1, "centre_eV": -2.79, "lower_mark_eV": null, "upper_mark_eV": -0.6}, "Al 3p": {"electrons_per_atom": 2.4, "centre_eV": -1.2, "lower_mark_eV": -3.6, "upper_mark_eV": -0.5}, "Se 4p": {"electrons_per_atom": 4.6, "centre_eV": -4.56, "lower_mark_eV": -5.6, "upper_mark_eV": -3.7}}, "states_at_the_fermi_level_per_eV_per_atom": 0.2, "mean_states_per_eV_per_atom_in_ranges_from_the_fermi_level": {"−1.5 to 0 eV": 0.59, "−0.3 to 0 eV": 0.23, "0 to 0.3 eV": 0.2, "0 to 1.5 eV": 0.42}, "shares_at_the_fermi_level_percent": {"Y 4d": 69, "Al 3p": 20, "Se 4p": 6, "the rest": 5}, "states_at_the_fermi_level_per_eV_per_atom_of_its_element": {"Y 4d": 0.28, "Al 3p": 0.24, "Se 4p": 0.037}}, "ground_state": {"method": "r²SCAN+rVV10", "program": "our DFT code", "energy_above_hull_meV_per_atom": 45, "magnetic_order": "none"}, "notes_on_the_results": {"notes": ["Part of Y 4d lies far down, among the s bands, which pull its lower mark down to −8.0 eV, so that isn't given as a value.", "Within 1.5 eV of the Fermi level the density of states, per eV and atom and averaged over about 0.1 eV, is highest (1.22) at −1.10 eV. It stays above half of that from −1.38 to −0.73 eV. Within 1.5 eV of the Fermi level it is lowest (0.19) at +0.10 eV."]}, "run_times": {"this_property": ["Our DFT code, r²SCAN+rVV10 single point with density of states (6 atoms, 9×9×9 k-mesh, 17×17×17 k-mesh for the density of states): 32 s on 16 vCPUs (AMD EPYC)."]}}